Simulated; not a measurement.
{"formula": "PdIr3Se8", "space_group": "C2/m", "property": "relaxed structure and formation energy", "method": {"name": "r²SCAN+rVV10", "program": "dft", "known_error": "On layered crystals in our tests, it missed measured formation enthalpies by 0.08 eV per atom and volumes by 1.9% on average. Its competing phases and elements may have used any of our builds. Put on one zero, their energies agreed within 0.13 meV per atom in nine of ten, but about one magnetic run in fifty ended in another state."}, "notes": ["A learned potential took the relaxation's first steps, and DFT finished it. No distortion of lower symmetry was looked for, except any that an order of spins or orbitals brings, so the crystal may be unstable against one.", "The values with spin–orbit coupling rest on a further run, with no atom moved. All the others leave it out.", "The hull is built from a list of measured and predicted phases of these elements, in the same method. Most of those were relaxed by a learned potential and then loosely by DFT, which in a few left the potential's cell as it was.", "In our tests the cohesive energies of 22 transition metals missed by 0.4 eV per atom on average, and a compound carries its elements' errors in proportion.", "The states at the Fermi level are averaged over about 0.1 eV.", "A label such as Ir1 counts that element's sites, in the structure's order.", "The formation energy is relative to fcc Pd (ferromagnetic in r²SCAN+rVV10, unlike the real metal; the moments lower that metal by about 10 meV per Pd atom), fcc Ir and trigonal Se.", "Our list of phases has no other structure of this formula, so none was compared."], "structure": {"cell": {"a": 10.093, "b": 7.388, "c": 8.125, "beta": 128.06}, "sites": [["Pd", "2a", 0, 0, 0], ["Ir", "2b", 0, 0.5, 0], ["Ir", "4f", 0.25, 0.25, 0.5], ["Se", "4i", 0.0414, 0, 0.3414], ["Se", "4i", 0.4594, 0, 0.6644], ["Se", "8j", 0.2114, 0.2536, 0.1684]], "relaxed_in": "r²SCAN+rVV10", "before_relaxation": {"source": "a calculated one from the Alexandria database", "space_group": "C2/m", "cell": {"a": 10.265, "b": 7.497, "c": 8.21, "beta": 127.9}, "sites": [["Pd", "2a", 0, 0, 0], ["Ir", "2b", 0, 0.5, 0], ["Ir", "4f", 0.25, 0.25, 0.5], ["Se", "4i", 0.0452, 0, 0.345], ["Se", "4i", 0.4563, 0, 0.6625], ["Se", "8j", 0.2083, 0.2541, 0.1666]]}}, "values": {"formation_energy_eV_per_atom": -0.342, "energy_above_hull_meV_per_atom": 49, "cohesive_energy_eV_per_atom": 4.41, "band_gap_eV": 0.0, "states_at_fermi_level_per_eV_per_atom": 0.44, "unenhanced_sommerfeld_coefficient_mJ_per_K2_per_mol_of_atoms": 1.04, "density_g_per_cm3": 9.15, "volume_Å3_per_atom": 19.88, "magnetic_order": "none", "formation_energy_with_spin_orbit_eV_per_atom": -0.347, "band_gap_with_spin_orbit_eV": 0.0, "states_at_fermi_level_with_spin_orbit_per_eV_per_atom": 0.45, "dimensions_of_bonding": 2, "is_polar": false, "nearest_neighbours_Å": {"Ir–Se": 2.47, "Pd–Se": 2.52}, "neighbours": {"Pd": "6 Se (4 at 2.52 and 2 at 2.54 Å) [PdSe₆ octahedron, angles 84 to 96°]", "Ir1": "6 Se (4 at 2.48 and 2 at 2.50 Å) [IrSe₆ octahedron, angles 84 to 96°]", "Ir2": "6 Se (2 at 2.47, 2 at 2.48 and 2 at 2.49 Å) [IrSe₆ octahedron, angles 84 to 96°]", "Se1": "2 Ir at 2.48 Å and 1 Pd at 2.54 Å", "Se2": "3 Ir (2 at 2.49 and 1 at 2.50 Å)", "Se3": "2 Ir at 2.47 and 2.48 Å and 1 Pd at 2.52 Å"}, "shortest_distances_of_other_pairs_Å": {"Pd–Ir": 3.69, "Ir–Ir": 3.69}, "lowest_mixture_of_other_formulas": [{"formula": "IrSe2", "space_group": "Pnma", "share_of_atoms": 0.75, "formation_energy_eV_per_atom": -0.414, "structure_is_from": "the Materials Project"}, {"formula": "PdSe2", "space_group": "P-3m1", "share_of_atoms": 0.25, "formation_energy_eV_per_atom": -0.323, "structure_is_by_analogy": true}], "energy_above_that_mixture_meV_per_atom": 49}, "notes_on_the_results": {"notes": ["Through its 6 Se, Pd shares edges with 6 Ir. Through its 6 Se, each Ir shares edges with 2 Pd and 4 Ir.", "The strongest bonds, judged by their lengths, form layers, and the shortest contact between those is Se–Se at 3.16 Å.", "The PdSe₂ in the mixture lies 9 meV per atom below a measured form, which is in space group Pbca (COD 1539273).", "No lower state came from starting with parallel or opposed spins."]}, "run_times": {"relaxation_and_ground_state": ["The learned potential PET-MAD, first guess at the structure, which DFT may not use (12 atoms): 12 s on 4 vCPUs (AMD EPYC).", "r²SCAN+rVV10 single point (12 atoms, 36 k-points, spin-polarised): 19 s on 4 vCPUs (AMD EPYC).", "r²SCAN+rVV10 single point, 10 runs (light settings): from 6 s (12 atoms, 160 k-points) to 43 s (24 atoms, 80 k-points, spin-polarised) on 16 vCPUs (AMD EPYC), summing to 2.8 min.", "r²SCAN+rVV10 relaxation, 2 runs (12 atoms): 21 s (384 k-points, 4 steps) and 22 s (150 k-points, 7 steps) on 16 vCPUs (AMD EPYC).", "r²SCAN+rVV10 single point with band energies (12 atoms, 189 k-points, bands at 284 k-points): 29 s on 16 vCPUs (AMD EPYC).", "r²SCAN+rVV10 single point with density of states (12 atoms, 80 k-points, 640-point k-mesh for the density of states): 19 s on 16 vCPUs (AMD EPYC).", "r²SCAN+rVV10+SOC single point with density of states (12 atoms, 80 k-points, 640-point k-mesh for the density of states): 49 s on 16 vCPUs (AMD EPYC).", "Together these used 83 vCPU-minutes."]}}